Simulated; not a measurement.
{"material": "amorphous Y₀.₉Ga₀.₁O₁.₅ on monolayer MoS₂", "family": "amorphous insulators on monolayer channels", "design": {"channel": "MoS2", "host": "Y", "guest": "Ga", "share": 0.1, "nitrogen": 0}, "what": "one periodic stack of amorphous Y₀.₉Ga₀.₁O₁.₅ and monolayer MoS₂, with two interfaces", "formula": "Ga4Mo12Y40H8O70S24", "method": "A stack is periodic, with one perfect trigonal prismatic sheet of 12 formula units between the two faces of a film of the insulator. The film was melted and quenched alone by the learned potential PET-MAD, with every mass set to 25 u, and four hydrogens on each face, which extra anions balance (two H₂O in an oxide). Restraints kept it within 21 Å, the anions apart, and each hydrogen on an anion near its face. That potential, with D3's dispersion, laid the sheet on the film and set the stack's height. Then r²SCAN+rVV10 relaxed its atoms for up to about eight steps at Γ, and r²SCAN at one other k-point lined up the sheet and the film's middle by the potentials at their atoms. The insulator's edges are medians over 6 cells of the glass alone, which PET-MAD quenched and r²SCAN relaxed. They are from PBE0 with 1/ε∞ of exact exchange, in one snapshot of PET-MAD's zero-point and 300 K vibrations. The sheet is cut from the 2H crystal, as r²SCAN+rVV10 relaxes that. Its edges are the free sheet's in HSE06, each moved as spin–orbit coupling moves r²SCAN's. The code is our DFT code, but for the crystal, the spin–orbit shifts and the glass's ε∞, which are VASP's.", "check_against_measurements": {"summary": "This method failed its check, against 20 barriers for holes by photoemission on MoS₂ and WS₂ of one or more layers. A change of insulator was 1.31 eV off (root mean square), where 0.5 was allowed and predicting no change gives 1.28. The values were 1.0 eV off, and the worst, one each of TiO₂ and ZnO, 2.5 eV. Three changes of channel on silica were 0.95 eV off, against 0.57. Six conduction edges by internal photoemission were from 0.4 eV too low to 1.4 eV too high. These figures are from before hydrogen was tethered to the anions in the melt. The channel's gap, which the barrier for electrons subtracts, is unchecked, as are the density, the permittivity and the bonds.", "properties": {}}, "caveats": ["The barriers rest on the dipoles of the film's faces, which the potential and the assumed amount of hydrogen set, and the standard errors leave that out. The potential feels no long-range field, and nothing keeps a film unpolarised. So a stack's barriers are for the film's middle, between faces whose own can differ by 2 eV. An insulator that is grown on a sheet may meet it quite differently, and its screening of the sheet's gap isn't included.", "A stack has a gap if r²SCAN gives it over 0.3 eV at its one k-point. The others are averaged in, and the mean is unsound if they are the majority.", "By our own rule, a cell is partly crystallised if its cations' strongest Bragg peak is over half a perfect crystal's. Glassy ones have 0.15 to 0.4 of it, and some lie between.", "The hybrid's gaps of these glasses can miss those of real films by about 2 eV either way. Silica's is 9.9 eV against a measured 8.9 (Afanas'ev and Stesmans, 2000).", "The quick quench leaves defects in some films, such as molecules of water, or silicon with under four anions."], "this_stack": {"electron_barrier_ev": 3.402, "hole_barrier_ev": 0.195, "r2scan_gap_at_one_k_point_ev": 1.213}, "mean_of_all_stacks": {"electron_barrier_ev": 3.301, "hole_barrier_ev": 0.289, "percent_with_a_gap": 100.0}, "partly_crystallised": false, "strongest_bragg_peak_of_the_cations": 0.26, "closest_pair_across_without_hydrogen": {"atoms": "S–O", "angstrom": 2.77}, "hydrogens_on_no_anion": 0, "oxygens_with_two_or_more_hydrogens": 0, "quench_ps": 15.0, "structure_from_learned_potential": {"lattice_angstrom": [[11.0, 0.0, 0.0], [-5.5, 9.526, 0.0], [0.0, 0.0, 25.107]], "sites_fractional": [["Mo", 0.1349, 0.6402, 0.0591], ["S", 0.8023, 0.3075, 0.997], ["S", 0.8019, 0.3076, 0.1209], ["Mo", 0.302, 0.974, 0.058], ["S", 0.969, 0.6394, 0.9966], ["S", 0.9684, 0.6414, 0.1205], ["Mo", 0.135, 0.1406, 0.0579], ["S", 0.8011, 0.8059, 0.9962], ["S", 0.804, 0.8087, 0.1206], ["Mo", 0.3017, 0.4727, 0.0601], ["S", 0.9682, 0.1406, 0.996], ["S", 0.9664, 0.1372, 0.1191], ["Mo", 0.4695, 0.809, 0.0601], ["S", 0.1367, 0.4738, 0.9975], ["S", 0.1349, 0.4735, 0.1212], ["Mo", 0.4691, 0.3074, 0.0584], ["S", 0.1349, 0.9734, 0.9959], ["S", 0.1329, 0.9724, 0.1186], ["Mo", 0.6374, 0.641, 0.0596], ["S", 0.3031, 0.3094, 0.997], ["S", 0.3022, 0.3053, 0.1206], ["Mo", 0.8015, 0.9725, 0.0579], ["S", 0.4681, 0.6415, 0.9996], ["S", 0.4698, 0.641, 0.122], ["Mo", 0.6348, 0.1408, 0.0588], ["S", 0.3027, 0.8064, 0.9974], ["S", 0.3012, 0.8086, 0.121], ["Mo", 0.8026, 0.4745, 0.0588], ["S", 0.4692, 0.1412, 0.9963], ["S", 0.4672, 0.1409, 0.1197], ["Mo", 0.9673, 0.8056, 0.0578], ["S", 0.6365, 0.4748, 0.9969], ["S", 0.636, 0.4729, 0.1209], ["Mo", 0.9686, 0.3063, 0.0589], ["S", 0.6347, 0.9739, 0.9972], ["S", 0.6377, 0.9763, 0.1208], ["O", 0.0332, 0.9474, 0.7651], ["Y", 0.9962, 0.5182, 0.6366], ["Y", 0.3179, 0.5485, 0.6121], ["O", 0.0449, 0.4302, 0.378], ["Y", 0.0862, 0.4534, 0.4648], ["Y", 0.9089, 0.7044, 0.7401], ["O", 0.5403, 0.6019, 0.8859], ["Y", 0.1709, 0.6132, 0.7763], ["O", 0.7114, 0.044, 0.5931], ["O", 0.0908, 0.38, 0.6283], ["Y", 0.456, 0.9713, 0.2994], ["O", 0.6948, 0.9193, 0.4712], ["O", 0.3284, 0.197, 0.8141], ["O", 0.2079, 0.35, 0.4435], ["O", 0.3659, 0.7457, 0.3397], ["Ga", 0.1183, 0.1301, 0.2498], ["O", 0.2873, 0.3536, 0.5638], ["Y", 0.9986, 0.2516, 0.7019], ["O", 0.0527, 0.8094, 0.6658], ["Y", 0.4911, 0.1559, 0.4227], ["Y", 0.3905, 0.1863, 0.5788], ["O", 0.5245, 0.6182, 0.6497], ["Y", 0.9959, 0.8215, 0.5814], ["Y", 0.7304, 0.4296, 0.5023], ["O", 0.6156, 0.0275, 0.3602], ["Ga", 0.0432, 0.3598, 0.2487], ["O", 0.1457, 0.861, 0.5152], ["O", 0.3559, 0.0349, 0.357], ["O", 0.8143, 0.7207, 0.4513], ["O", 0.0532, 0.3744, 0.7781], ["Y", 0.2082, 0.3495, 0.3578], ["O", 0.4756, 0.8722, 0.8778], ["O", 0.2244, 0.8276, 0.27], ["O", 0.8164, 0.718, 0.8214], ["O", 0.5789, 0.8694, 0.2511], ["O", 0.9466, 0.2619, 0.515], ["O", 0.4782, 0.9796, 0.4731], ["O", 0.5863, 0.5011, 0.5419], ["Y", 0.6277, 0.151, 0.6401], ["Y", 0.658, 0.5354, 0.6221], ["O", 0.3111, 0.5708, 0.825], ["O", 0.8347, 0.3069, 0.6747], ["O", 0.1878, 0.1746, 0.3183], ["O", 0.4398, 0.4844, 0.3436], ["Y", 0.039, 0.7309, 0.4406], ["O", 0.5956, 0.1865, 0.7423], ["O", 0.9447, 0.0667, 0.6526], ["O", 0.3279, 0.8496, 0.7685], ["O", 0.7138, 0.484, 0.7479], ["O", 0.2558, 0.0841, 0.2315], ["O", 0.5654, 0.3902, 0.4388], ["O", 0.4664, 0.4707, 0.7728], ["Y", 0.8907, 0.957, 0.4347], ["Y", 0.8127, 0.351, 0.7603], ["Y", 0.6396, 0.5823, 0.3882], ["O", 0.5108, 0.6255, 0.4452], ["O", 0.7782, 0.7761, 0.5893], ["Y", 0.648, 0.5164, 0.829], ["Y", 0.33, 0.8217, 0.5332], ["O", 0.5428, 0.1533, 0.241], ["Y", 0.2459, 0.3443, 0.7993], ["O", 0.2055, 0.2563, 0.7195], ["O", 0.2062, 0.6845, 0.605], ["Y", 0.7564, 0.3412, 0.2546], ["O", 0.9902, 0.5619, 0.7226], ["Y", 0.1208, 0.0386, 0.6836], ["Y", 0.3968, 0.4067, 0.4838], ["Y", 0.1413, 0.9529, 0.3289], ["Y", 0.8231, 0.9113, 0.7891], ["O", 0.7288, 0.3684, 0.3325], ["Y", 0.6413, 0.7271, 0.5166], ["Y", 0.2304, 0.9736, 0.7962], ["O", 0.9637, 0.9611, 0.2715], ["O", 0.0324, 0.7267, 0.3555], ["Y", 0.7215, 0.8932, 0.6448], ["Y", 0.8189, 0.2511, 0.3719], ["O", 0.3446, 0.1697, 0.4892], ["Y", 0.5643, 0.9883, 0.7714], ["O", 0.5904, 0.8043, 0.8002], ["Y", 0.0565, 0.1983, 0.5716], ["O", 0.4448, 0.7047, 0.5498], ["O", 0.0967, 0.2559, 0.2111], ["O", 0.3096, 0.0471, 0.7143], ["O", 0.9421, 0.533, 0.478], ["O", 0.8581, 0.2191, 0.2782], ["Y", 0.1232, 0.6161, 0.3174], ["Ga", 0.1636, 0.0271, 0.4858], ["O", 0.216, 0.4818, 0.2855], ["O", 0.2427, 0.691, 0.4586], ["Ga", 0.4681, 0.709, 0.8559], ["Y", 0.7113, 0.1124, 0.5117], ["Y", 0.7913, 0.9807, 0.3038], ["Y", 0.4958, 0.6573, 0.7307], ["O", 0.7434, 0.3796, 0.8456], ["O", 0.0021, 0.0164, 0.513], ["O", 0.0968, 0.963, 0.4176], ["O", 0.6321, 0.2455, 0.5577], ["O", 0.546, 0.9165, 0.6893], ["O", 0.8634, 0.5741, 0.591], ["O", 0.8027, 0.0951, 0.7644], ["Y", 0.4597, 0.2774, 0.7319], ["Y", 0.453, 0.6448, 0.294], ["O", 0.6604, 0.7728, 0.3443], ["Y", 0.4893, 0.8203, 0.4174], ["O", 0.987, 0.4922, 0.2463], ["O", 0.7536, 0.7867, 0.7173], ["O", 0.906, 0.1008, 0.3742], ["O", 0.4025, 0.9958, 0.6052], ["O", 0.1669, 0.0623, 0.5984], ["O", 0.5193, 0.3105, 0.6475], ["O", 0.7161, 0.2517, 0.4468], ["O", 0.0709, 0.7343, 0.8161], ["Y", 0.3077, 0.8476, 0.6733], ["O", 0.2936, 0.6273, 0.7017], ["H", 0.2346, 0.0358, 0.1978], ["H", 0.588, 0.8895, 0.2134], ["H", 0.195, 0.8312, 0.2343], ["H", 0.4584, 0.1585, 0.2332], ["H", 0.4302, 0.87, 0.9109], ["H", 0.9899, 0.7177, 0.8374], ["H", 0.5412, 0.6023, 0.9243], ["H", 0.7554, 0.3474, 0.8796]]}, "structure_after_r2scan": {"lattice_angstrom": [[11.0, 0.0, 0.0], [-5.5, 9.526, 0.0], [0.0, 0.0, 25.107]], "sites_fractional": [["Mo", 0.0928, 0.6148, 0.0579], ["S", 0.7607, 0.2823, 0.9958], ["S", 0.7603, 0.2828, 0.1204], ["Mo", 0.2599, 0.9491, 0.0571], ["S", 0.9268, 0.6145, 0.9951], ["S", 0.9266, 0.6158, 0.1201], ["Mo", 0.0933, 0.1162, 0.0573], ["S", 0.7596, 0.7824, 0.9953], ["S", 0.76, 0.7816, 0.1199], ["Mo", 0.2594, 0.4479, 0.0581], ["S", 0.9262, 0.1159, 0.9953], ["S", 0.9267, 0.1145, 0.1199], ["Mo", 0.4268, 0.783, 0.0585], ["S", 0.0929, 0.4481, 0.9958], ["S", 0.0936, 0.4485, 0.1204], ["Mo", 0.4262, 0.2817, 0.0566], ["S", 0.0928, 0.9486, 0.9949], ["S", 0.0911, 0.9475, 0.1185], ["Mo", 0.5927, 0.6155, 0.0577], ["S", 0.2595, 0.2829, 0.9947], ["S", 0.2608, 0.2813, 0.1195], ["Mo", 0.7602, 0.949, 0.0577], ["S", 0.4247, 0.6164, 0.9965], ["S", 0.4265, 0.6152, 0.1206], ["Mo", 0.5935, 0.1159, 0.0579], ["S", 0.26, 0.7815, 0.9959], ["S", 0.2592, 0.7829, 0.1203], ["Mo", 0.7607, 0.4494, 0.0577], ["S", 0.4272, 0.1148, 0.9947], ["S", 0.4262, 0.1159, 0.1189], ["Mo", 0.9256, 0.7807, 0.057], ["S", 0.5943, 0.4496, 0.9952], ["S", 0.5923, 0.4479, 0.1197], ["Mo", 0.927, 0.2818, 0.0582], ["S", 0.5939, 0.9493, 0.9964], ["S", 0.5944, 0.9502, 0.1203], ["O", 0.0508, 0.9628, 0.7648], ["Y", 0.0118, 0.5315, 0.638], ["Y", 0.3316, 0.5586, 0.6137], ["O", 0.0539, 0.4312, 0.3769], ["Y", 0.0988, 0.4574, 0.4642], ["Y", 0.9274, 0.7218, 0.7399], ["O", 0.5583, 0.6161, 0.8883], ["Y", 0.1895, 0.6291, 0.7772], ["O", 0.7368, 0.0628, 0.5939], ["O", 0.1028, 0.3906, 0.6284], ["Y", 0.4635, 0.9692, 0.301], ["O", 0.7051, 0.9231, 0.4714], ["O", 0.3416, 0.2105, 0.8146], ["O", 0.2178, 0.3511, 0.442], ["O", 0.3701, 0.7454, 0.34], ["Ga", 0.1188, 0.1256, 0.2471], ["O", 0.2962, 0.3665, 0.5628], ["Y", 0.0121, 0.2622, 0.7025], ["O", 0.0701, 0.8247, 0.6663], ["Y", 0.5029, 0.1635, 0.4229], ["Y", 0.408, 0.197, 0.579], ["O", 0.5365, 0.6213, 0.6521], ["Y", 0.0095, 0.8336, 0.5824], ["Y", 0.7424, 0.4355, 0.5023], ["O", 0.6274, 0.0242, 0.3594], ["Ga", 0.0475, 0.3572, 0.249], ["O", 0.1578, 0.8666, 0.5161], ["O", 0.3674, 0.0415, 0.3566], ["O", 0.8249, 0.7262, 0.452], ["O", 0.0694, 0.3891, 0.7779], ["Y", 0.214, 0.3476, 0.3569], ["O", 0.4667, 0.8586, 0.8893], ["O", 0.2317, 0.8317, 0.2704], ["O", 0.8365, 0.7357, 0.8225], ["O", 0.5833, 0.8663, 0.2514], ["O", 0.9585, 0.2628, 0.5118], ["O", 0.4895, 0.9855, 0.4731], ["O", 0.5972, 0.5052, 0.5427], ["Y", 0.6462, 0.1653, 0.6397], ["Y", 0.6732, 0.5449, 0.6227], ["O", 0.3261, 0.5799, 0.8261], ["O", 0.8498, 0.3215, 0.6765], ["O", 0.1958, 0.1766, 0.3139], ["O", 0.445, 0.4844, 0.3449], ["Y", 0.0514, 0.7357, 0.442], ["O", 0.6137, 0.2055, 0.748], ["O", 0.9619, 0.0772, 0.6532], ["O", 0.3497, 0.8658, 0.7699], ["O", 0.7324, 0.5023, 0.7481], ["O", 0.2581, 0.0865, 0.2234], ["O", 0.5768, 0.3958, 0.4392], ["O", 0.4843, 0.4857, 0.7742], ["Y", 0.9032, 0.9625, 0.4371], ["Y", 0.8331, 0.3698, 0.7617], ["Y", 0.6462, 0.5872, 0.39], ["O", 0.5193, 0.6304, 0.4468], ["O", 0.7902, 0.7843, 0.5905], ["Y", 0.6681, 0.5339, 0.8286], ["Y", 0.3434, 0.8307, 0.5348], ["O", 0.5472, 0.1408, 0.2363], ["Y", 0.2612, 0.3576, 0.7992], ["O", 0.2233, 0.272, 0.7193], ["O", 0.2218, 0.6955, 0.6063], ["Y", 0.7578, 0.3297, 0.256], ["O", 0.0099, 0.5794, 0.7238], ["Y", 0.1411, 0.0551, 0.6835], ["Y", 0.4058, 0.4112, 0.4841], ["Y", 0.1507, 0.957, 0.3306], ["Y", 0.8423, 0.9281, 0.7896], ["O", 0.7241, 0.3487, 0.3334], ["Y", 0.6532, 0.7324, 0.5178], ["Y", 0.2491, 0.9893, 0.7964], ["O", 0.969, 0.9567, 0.2702], ["O", 0.0451, 0.7305, 0.3568], ["Y", 0.7388, 0.907, 0.6449], ["Y", 0.828, 0.2472, 0.3735], ["O", 0.357, 0.176, 0.4899], ["Y", 0.5844, 0.0053, 0.7693], ["O", 0.6087, 0.8246, 0.8041], ["Y", 0.0677, 0.2072, 0.5721], ["O", 0.4641, 0.7207, 0.5529], ["O", 0.0912, 0.2492, 0.2077], ["O", 0.3291, 0.0618, 0.7147], ["O", 0.9539, 0.5356, 0.477], ["O", 0.8658, 0.2148, 0.2788], ["Y", 0.129, 0.6162, 0.3171], ["Ga", 0.1765, 0.0333, 0.4873], ["O", 0.2209, 0.4796, 0.2837], ["O", 0.256, 0.696, 0.4598], ["Ga", 0.4821, 0.7186, 0.8568], ["Y", 0.7221, 0.1165, 0.5118], ["Y", 0.7967, 0.9772, 0.3047], ["Y", 0.515, 0.6725, 0.7319], ["O", 0.7747, 0.4103, 0.8474], ["O", 0.014, 0.0197, 0.5151], ["O", 0.1098, 0.9696, 0.4186], ["O", 0.6455, 0.2525, 0.5573], ["O", 0.5651, 0.9349, 0.6883], ["O", 0.8793, 0.5862, 0.5917], ["O", 0.8227, 0.1095, 0.7632], ["Y", 0.478, 0.2934, 0.7326], ["Y", 0.4597, 0.6448, 0.2954], ["O", 0.6638, 0.7695, 0.343], ["Y", 0.4949, 0.821, 0.4193], ["O", 0.9871, 0.4873, 0.2459], ["O", 0.7664, 0.8009, 0.7189], ["O", 0.9186, 0.0999, 0.3735], ["O", 0.418, 0.0063, 0.6049], ["O", 0.1844, 0.0756, 0.5981], ["O", 0.5382, 0.3192, 0.6481], ["O", 0.7262, 0.2554, 0.4471], ["O", 0.0909, 0.7524, 0.817], ["Y", 0.3238, 0.861, 0.6736], ["O", 0.3134, 0.6444, 0.7033], ["H", 0.2218, 0.0183, 0.1951], ["H", 0.5897, 0.8937, 0.2145], ["H", 0.2035, 0.838, 0.2348], ["H", 0.4615, 0.1433, 0.2283], ["H", 0.3792, 0.8248, 0.908], ["H", 0.007, 0.7357, 0.8364], ["H", 0.6111, 0.6597, 0.9203], ["H", 0.7994, 0.3867, 0.8809]]}, "definitions": "The barrier for holes is the channel's valence edge less the insulator's, and that for electrons is the insulator's conduction edge less the channel's. By our own rule, the glass's valence edge passes over one filled level for every 20 anions, which in oxides usually puts it 0.2 to 0.7 eV under the highest, and with nitrogen can put it further. Its conduction edge passes over up to as many empty levels that are spread over fewer than ten atoms.", "run_times": ["r²SCAN and HSE06 on the channel in our DFT code, 2 runs (3 to 12 atoms): 8 to 30 s each on 16 vCPUs (AMD EPYC, Intel Xeon).", "melt, quench and vibrations of the glass with PET-MAD, 6 runs (100 atoms): 735 to 2,559 s each on 4 vCPUs (AMD EPYC, Intel Xeon).", "r²SCAN relaxation of the glass in our DFT code, 6 runs (100 atoms): 115 to 402 s each on 16 vCPUs (AMD EPYC, Intel Xeon).", "levels of the glass in our DFT code, once with HSE06 and twice with dielectric-dependent PBE0, 6 runs (100 atoms): 218 to 368 s each on 16 vCPUs (AMD EPYC).", "melt and quench of the film with PET-MAD, 16 runs (122 atoms): 1,410 to 2,651 s each on 4 vCPUs (AMD EPYC).", "relaxation of the sheet on the film with PET-MAD and D3, 16 runs (158 atoms): 392 to 1,080 s each on 4 vCPUs (AMD EPYC).", "r²SCAN+rVV10 relaxation of the stack in our DFT code, 16 runs (158 atoms): 68 to 136 s each on 16 vCPUs (AMD EPYC, Intel Xeon)."]}